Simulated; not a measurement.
{"formula": "TaVO4", "space_group": "C2/m", "property": "phonon spectrum", "method": {"name": "harmonic phonons by finite displacements in r²SCAN+U", "program": "The DFT code for the forces and phonopy 4.13 for the interpolation, with our own scripts for the force constants and sums", "known_error": "In our tests of r²SCAN on magnetic insulators, mostly with a U, the highest optical frequency at Γ, without any longitudinal shift, was typically 1% from the measured one and at worst 35% (17 crystals), and the entropy, which lacks the spins' part, up to 22% too low (4)."}, "notes": ["The force constants are from frozen waves at 8 distinct wavevectors, on a superlattice that is at least 7 Å across.", "Its magnetic state has less symmetry than its space group, as has any distortion that comes with it, which can split modes, and where it makes two kinds of one named point, the softer is listed.", "The LO–TO splitting is from Born charges and ε∞ found by perturbation theory with PBEsol+U, on the crystal as relaxed in PBEsol+U, with a U of 2.4 eV on V, so the longitudinal modes and the highest frequency are less sure than the rest.", "The optical frequencies at Γ are without the shift of the longitudinal modes.", "On a superlattice under 10 Å across the displacements may be off by 5% or more, since it has few of the long waves on which they rest.", "The sums over the modes are given whether or not the crystal survives to each temperature, and leave out anharmonicity, thermal expansion and the spins' part.", "An instability between the calculated wavevectors could be missed, as could a weak one to a uniform strain.", "The Debye temperature is that of a Debye spectrum with the same mean frequency, and can lie far from the usual one, which rests on the sound waves.", "The dispersion's lines are in the reciprocal axes of the conventional cell, and run from Γ up to the wave that doubles the primitive cell. A point with * is interpolated, which is least sure for the lowest branches, and can make a real mode imaginary. At ζ = 0 the longitudinal modes have their shift for that direction. On a superlattice under 10 Å across, a low mode with * can be off by half or more, as one was in our test of HfVGe. The moments make some equivalent directions unlike. Each line is only one of those, and its indices don't say which.", "Wavevectors q are in the reciprocal axes of the conventional cell.", "The values leave out spin–orbit coupling.", "The remaining notes are on the crystal's structure and ground state.", "In our tests on oxides, the gap in r²SCAN with a U missed measured ones by 0.5 eV on average, and was about as often too wide as too narrow.", "r²SCAN+U can choose the wrong magnetic order, or give one to a crystal that really has none."], "caution": "The crystal's structure or ground state is in some doubt; see the notes after the results.", "structure": {"cell": {"a": 12.602, "b": 3.835, "c": 6.67, "beta": 107.69}, "sites": [["Ta", "4i", 0.1034, 0, 0.224], ["V", "4i", 0.1994, 0, 0.8089], ["O", "4i", 0.0541, 0, 0.8663], ["O", "4i", 0.1397, 0, 0.5094], ["O", "4i", 0.255, 0, 0.1427], ["O", "4i", 0.3657, 0, 0.7973]], "relaxed_in": "r²SCAN+U (U = 1 eV on V)", "starting_structure": "a calculated one from the Alexandria database"}, "values": {"has_imaginary_modes": false, "highest_frequency_cm-1": 974, "optical_frequencies_at_gamma_cm-1": [82, 118, 145, 159, 190, 200, 227, 251, 255, 262, 268, 276, 280, 291, 334, 339, 355, 365, 387, 405, 414, 440, 473, 476, 482, 486, 522, 645, 658, 702, 756, 866, 875], "highest_longitudinal_frequency_at_gamma_cm-1": 965, "frequencies_at_zone_boundary_cm-1": {"q = (0, 0, 1/2)": [46, 52, 79, 110, 122, 142, 165, 184, 207, 219, 248, 248, 251, 279, 284, 290, 304, 313, 326, 362, 386, 408, 418, 418, 467, 478, 480, 482, 523, 528, 645, 657, 689, 775, 875, 974], "q = (1, 0, 0)": [57, 77, 78, 98, 143, 154, 172, 216, 216, 218, 240, 255, 257, 264, 265, 275, 277, 293, 305, 345, 362, 404, 424, 456, 460, 479, 481, 500, 523, 563, 644, 659, 700, 839, 865, 901], "q = (1, 0, 1/2)": [71, 72, 107, 117, 148, 150, 164, 189, 206, 212, 224, 244, 250, 270, 281, 283, 298, 303, 320, 329, 381, 430, 433, 438, 460, 464, 481, 524, 527, 543, 644, 647, 658, 802, 883, 942], "q = (1/2, 1/2, 0)": [94, 104, 122, 142, 150, 167, 187, 197, 223, 237, 269, 274, 296, 298, 318, 333, 333, 343, 362, 370, 385, 394, 402, 405, 407, 441, 447, 448, 625, 630, 656, 696, 785, 799, 907, 919], "q = (1/2, 1/2, 1/2)": [117, 126, 128, 139, 153, 154, 175, 211, 230, 240, 258, 280, 288, 297, 323, 330, 346, 348, 362, 364, 372, 385, 406, 421, 424, 441, 446, 448, 622, 625, 650, 683, 770, 806, 923, 931]}, "dispersion_cm-1": {"(ζ, 0, 0)": {"ζ = 0": [0, 0, 0, 82, 118, 145, 159, 190, 200, 229, 251, 255, 262, 271, 276, 280, 292, 338, 341, 355, 365, 405, 405, 414, 473, 476, 480, 482, 522, 552, 645, 658, 702, 854, 866, 879], "ζ = 1/2*": [37, 44, 81, 85, 120, 156, 162, 195, 207, 230, 248, 255, 258, 269, 271, 277, 285, 310, 322, 352, 364, 402, 421, 433, 471, 477, 481, 489, 522, 558, 645, 658, 701, 848, 860, 894], "ζ = 1": [57, 77, 78, 98, 143, 154, 172, 216, 216, 218, 240, 255, 257, 264, 265, 275, 277, 293, 305, 345, 362, 404, 424, 456, 460, 479, 481, 500, 523, 563, 644, 659, 700, 839, 865, 901]}, "(0, ζ, 0)": {"ζ = 0": [0, 0, 0, 82, 118, 145, 168, 190, 200, 227, 251, 262, 264, 268, 276, 291, 304, 334, 339, 355, 365, 387, 405, 414, 440, 473, 476, 486, 522, 603, 658, 702, 756, 811, 866, 875], "ζ = 1/2*": [97, 109, 121, 144, 149, 160, 176, 218, 223, 229, 254, 280, 300, 305, 319, 327, 336, 343, 355, 373, 384, 398, 399, 404, 407, 443, 445, 450, 625, 631, 656, 696, 785, 799, 907, 919], "ζ = 1": [57, 77, 78, 98, 143, 154, 172, 216, 216, 218, 240, 255, 257, 264, 265, 275, 277, 293, 305, 345, 362, 404, 424, 456, 460, 479, 481, 500, 523, 563, 644, 659, 700, 839, 865, 901]}, "(0, 0, ζ)": {"ζ = 0": [0, 0, 0, 82, 118, 145, 159, 190, 200, 229, 251, 255, 262, 276, 280, 288, 292, 337, 354, 355, 365, 405, 414, 418, 473, 476, 480, 482, 522, 536, 645, 658, 702, 773, 866, 965], "ζ = 1/4*": [32, 35, 81, 92, 115, 138, 161, 184, 204, 232, 237, 252, 272, 275, 283, 288, 291, 322, 336, 361, 381, 406, 415, 419, 469, 475, 482, 486, 522, 531, 645, 658, 695, 774, 871, 970], "ζ = 1/2": [46, 52, 79, 110, 122, 142, 165, 184, 207, 219, 248, 248, 251, 279, 284, 290, 304, 313, 326, 362, 386, 408, 418, 418, 467, 478, 480, 482, 523, 528, 645, 657, 689, 775, 875, 974]}}, "density_of_states": {"bin_width_cm-1": 50, "percent_of_modes": [0, 4, 9, 8, 9, 11, 11, 9, 10, 6, 1, 2, 3, 6, 1, 2, 2, 2, 3, 0]}, "mean_frequency_cm-1": 385, "mean_frequency_by_element_cm-1": {"Ta": 190, "V": 298, "O": 455}, "debye_temperature_of_the_mean_frequency_K": 738, "widest_gap_cm-1": 9, "branch_groups": [{"branches": 30, "range_cm-1": [0, 635], "kinetic_energy_percent": {"O": 61, "V": 20, "Ta": 19}}, {"branches": 6, "range_cm-1": [644, 974], "kinetic_energy_percent": {"O": 96}}], "zero_point_energy_meV_per_atom": 71.6, "vibrational_free_energy_meV_per_atom": {"50 K": 71, "100 K": 70, "200 K": 63, "298 K": 48, "600 K": -33, "1000 K": -195}, "vibrational_entropy_J_per_K_mol_atoms": {"50 K": 0.9, "100 K": 3.8, "200 K": 11.2, "298 K": 17.8, "600 K": 32.5, "1000 K": 44.6}, "isochoric_heat_capacity_J_per_K_mol_atoms": {"50 K": 2.1, "100 K": 6.9, "200 K": 14.5, "298 K": 18.5, "600 K": 22.8, "1000 K": 24.1}, "isochoric_specific_heat_at_298_K_J_per_g_K": 0.376, "mean_on_site_force_constant_N_per_m": {"Ta": 586, "V": 303, "O": 242}, "rms_displacement_along_one_axis_at_298_K_Å": {"Ta": 0.056, "V": 0.062, "O": 0.081}, "rms_displacement_along_one_axis_at_0_K_Å": {"Ta": 0.026, "V": 0.037, "O": 0.056}, "rms_displacement_by_axis_at_298_K_Å": {"Ta": {"a": 0.058, "b": 0.054, "c": 0.058}, "V": {"a": 0.064, "b": 0.06, "c": 0.062}, "O": {"a": 0.081, "b": 0.084, "c": 0.079}}}, "ground_state": {"method": "r²SCAN+U", "program": "dft", "energy_above_hull_meV_per_atom": 19, "magnetic_order": "antiferromagnetic", "kind_of_order_is_decided_in_this_method": false}, "notes_on_the_results": {"notes": ["The zone's boundary is listed only where a wave doubles the cell. The softest mode there has 72% of its kinetic energy on Ta, 16% on O and 12% on V, and moves the atoms mostly along b.", "The forces are those of its calculated antiferromagnetic order at 0 K.", "The remaining notes are on the crystal's structure and ground state.", "The crystal lies 19 meV per atom above another structure of this formula, one from the Materials Project in space group I4_1md."]}, "run_times": {"this_property": ["r²SCAN+U single point, 163 runs (spin-polarised): from 22 s (24 atoms, 96 k-points) to 3.8 min (48 atoms, 48 k-points) on 16 vCPUs, summing to 3.2 h.", "PBEsol+U single point, 3 runs (24 atoms, spin-polarised): from 7 s (36 k-points) to 20 s (144 k-points) on 16 vCPUs (AMD EPYC), summing to 35 s.", "PBEsol+U single point, 2 runs (24 atoms, 18 k-points, spin-polarised, light settings): 9 s each on 4 vCPUs (AMD EPYC).", "PBEsol+U search for the lowest filling of the orbitals, 2 runs (24 atoms, 12 k-points, spin-polarised, light settings): 7 to 63 s each on 4 vCPUs (AMD EPYC).", "PBEsol+U relaxation (24 atoms, 36 k-points, spin-polarised, 6 steps): 16 s on 16 vCPUs (AMD EPYC).", "PBEsol+U single point with band energies, 2 runs (24 atoms, 144 k-points, spin-polarised): 34 s (bands at 37 k-points) and 57 s (bands at 102 k-points) on 16 vCPUs (AMD EPYC).", "PBEsol+U DFPT permittivity and Born charges with their ground state (24 atoms, 48 k-points, 4×4×4 k-mesh for the field's response in a reduced basis, spin-polarised): 4.2 min on 16 vCPUs (AMD EPYC).", "phonopy, phonon spectrum and thermal properties from given force constants (12 atoms): 6 s on 4 vCPUs (AMD EPYC).", "phonopy, phonon density of states from given force constants (12 atoms): 3 s on 4 vCPUs (AMD EPYC).", "phonopy, phonon dispersion from given force constants (12 atoms): 2 s on 4 vCPUs (AMD EPYC).", "Together these used 53 vCPU-hours."]}}